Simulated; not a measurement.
{"formula": "La14MgBi", "space_group": "P4/mmm", "property": "orbital make-up of the electronic states", "method": {"name": "r²SCAN, with Löwdin's projections of the states", "program": "our DFT code", "known_error": "In our tests on 61 crystals, our DFT code and VASP agreed within 0.05 eV on a centre and 1 point on a share nine times in ten, but another choice of orbitals often changes a share by 10 to 60% of itself, and typically moves a centre by 0.1 eV, or by 0.3 for an early metal's d and 0.7 for a metal's p."}, "notes": ["Our DFT code projects the states on free atoms' orbitals, made orthogonal by Löwdin's method, and our own script averages over energy, so counts and shares are approximate.", "The values leave out spin–orbit coupling."], "caution": "The crystal's structure or ground state is in some doubt; see the notes after the results.", "values": {"filled_shells": null, "shares_at_the_fermi_level_percent": null}, "structure": {"cell": {"a": 7.365, "c": 10.506}, "sites": [["La", "1a", 0, 0, 0], ["La", "1c", 0.5, 0.5, 0], ["La", "2e", 0, 0.5, 0.5], ["La", "2f", 0, 0.5, 0], ["La", "8r", 0.2496, 0.2496, 0.2557], ["Mg", "1b", 0, 0, 0.5], ["Bi", "1d", 0.5, 0.5, 0.5]], "relaxed_in": "r²SCAN", "starting_structure": "a calculated one from the Alexandria database"}, "ground_state": {"method": "r²SCAN", "program": "our DFT code", "energy_above_hull_meV_per_atom": 32, "magnetic_order": "antiferromagnetic"}, "notes_on_the_results": {"notes": ["A run for this analysis departs from the ground state's: a moment differs by 0.50 μB. So one of the two isn't converged, or they are in different states. For that reason its figures, which follow, don't count as the crystal's values. Filled states per atom, of the shells that this analysis covers, with their centre, and in brackets their mean energies around the 10% and the 90% mark: La 5d, 2.3 electrons at −0.89 eV (−2.12 to −0.20); La 4f, 0.1 electrons at −0.61 eV (−1.66 to −0.10); Bi 6s, 1.6 electrons at −10.87 eV (−10.93 to −10.80); Bi 6p, 3.5 electrons at −2.62 eV (−3.11 to −1.45). Energies are from the Fermi level, and states are counted down to −12 eV, or −17 for La 5d, Bi 6s and Bi 6p. A shell may have gaps between its marks, and a little weight in a distant band can pull either one far out. The d shell of La is wide enough to take in part of its neighbours' states, so its count can be too high. The f shell of La is empty in the free atom, so what is counted in it is mixed in from other states, and depends much on the projection.", "A run for this analysis departs from the ground state's: a moment differs by 0.50 μB. So one of the two isn't converged, or they are in different states. For that reason its figures, which follow, don't count as the crystal's values. States at the Fermi level, per eV and per atom of each element: La 5d 0.909, La 4f 0.098, Bi 6s 0.012 and Bi 6p 0.092. So the states there are 82% La 5d, 9% La 4f, 1% Bi 6p and 8% in other orbitals. The d shell of La is wide enough to take in part of its neighbours' states, so its share can be too high. The f shell of La is empty in the free atom, so its share depends much on the projection. All the states, of both spins, per eV and atom: 0.970 at the Fermi level. Below it they average 1.232 over 0.3 eV and 1.429 over 1.5 eV, and above it 1.381 and 1.608. Within 1.5 eV of the Fermi level, and averaged over about 0.1 eV, that density is highest (1.96) at +0.75 eV. It is lowest (0.97) at the Fermi level.", "The remaining notes are on the crystal's structure and ground state.", "Only some starts reach its moments, and DFT often gives such a metal moments that the real one lacks, so this one's may not be real."]}, "run_times": {"this_property": ["Our DFT code, r²SCAN single point with density of states, 4 runs (32 atoms, 324-point k-mesh for the density of states, spin-polarised): from 12 min (75 k-points) to 17 min (192 k-points) on 16 vCPUs, summing to 55 min."]}}